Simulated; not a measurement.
{"subject": "Diffusion of Re along the Σ5 (310)[001] symmetric tilt boundary of W (bcc)", "series": ["Solutes and the host's own atoms diffusing along the Σ5 (310)[001] symmetric tilt boundary of W (bcc), in which the moving element changes", "Diffusion of Re along grain boundaries of W (bcc), in which the boundary changes", "Diffusion of Re along the Σ5 (310)[001] symmetric tilt boundary of metals, in which the host changes"], "method": "Plane-wave PAW r²SCAN, at a cutoff of 420 eV, with no spin–orbit coupling, zero-point energy, tunnelling or entropy. The periodic cell has 130 sites and one defect, 9.4 Å from its images. Its size is fixed, as are the atoms at its second boundary, 13.3 Å away. The perfect crystal's cell has 128 sites, and meshes that are about as dense. A learned potential proposed the defect's forms and the hops between them, some of several atoms at once, within about 4.5 Å of the boundary. An optimiser of ours then relaxed on r²SCAN's forces the forms that might be lowest, and the forms and saddles of the lowest routes, aiming at 0.03 eV/Å, on 5 k-points and with a Gaussian smearing of 0.25 eV. Those runs had no spin. Hops in which atoms pass from site to site in a ring round the cell were left out. Each relaxed hop was traced from end to end, in steps that move no atom by more than about 1 Å, so a short one may have no points but its ends and its top. No frequencies were calculated. Each energy is a single point on 26 k-points, with a search for lower electronic states, extrapolated from a smearing of 0.15 eV. There the program solves a few k-points and interpolates to the rest, and the search's trials take a coarser mesh. The other methods are such single points on r²SCAN's deciding structures, on 26 k-points, scaled to their own volume of W: PBEsol (330 eV, lengths × 0.9952) and RPBE (330 eV, lengths × 1.0091). Lengths, charges and moments are r²SCAN's. A route is a chain of hops that carries Re on without end, at least partly along the named direction, and its migration barrier is its highest point over that defect's lowest form. A guest and its vacancy or extra atom travel together, within about half the cell's width, so routes on which they part are left out. Each activation energy counts from the lowest state in its own cell, so where the boundary binds the mover it can have a higher one than the crystal and still carry more. An activation energy adds the cost of forming that defect from the lowest state of Re in the same cell, with the host's atoms taken from or given to the perfect crystal.", "known_errors": "In random cases without a gap, a second search, twice as hard and on another potential, changed the easiest direction's value by 0.03 eV on average (2% of the mean value), and by over 0.1 eV in 4 of 32, and the other direction's by 0.02 eV on average (1% of the mean value), and by over 0.1 eV in 3 of 32. In tests, mostly of metals' grain boundaries, a new search in a cell of about twice the area changed the easiest direction's value by 0.15 eV on average (8% of the mean value), and by over 0.1 eV in 7 of 12, and the other direction's by 0.13 eV on average (6% of the mean value), and by over 0.1 eV in 3 of 11. One ordered boundary or interface at 0 K isn't a real one, which is more disordered and has many routes.", "lab_check": "This sort missed its lab check, of activation energies in metals. Differences between guests in one metal were off by 0.41 eV, or 148% of their measured size. Differences between metals' self-diffusion were off by 0.50 eV, or 54% of their measured size. Most guests' measurements are of the triple product, which includes segregation, and were compared with the route's top over the guest in the perfect crystal. The median of three of our higher-energy boundaries stood for a polycrystal. Each was taken in its easiest direction, though a real polycrystal needs the harder ones too.", "clean_boundary": {"method": "r²SCAN", "crystal": "bcc", "sigma": 5, "disorientation_deg": 36.87, "energy_J_m2": 2.387, "excess_volume_A": 0.31, "work_of_separation_J_m2": 5.77, "roomiest_hole_radius_A": 2.23, "roomiest_hole_radius_in_the_bulk_A": 1.77, "repeat_in_coincidence_cells": 1, "found_by": "A search of 2,115 trials on interatomic potentials, ranked by the learned PET-MAD, varied the grains' slide, the boundary's number of atoms and its repeat, at the crystal's composition. r²SCAN relaxed the lowest candidates, and this is the lowest of those that ended soundly, or the simplest that ties with it."}, "in_the_perfect_crystal": [{"defect": "Re on a site", "searched": {"PET-MAD": {"starts": 5, "forms": 1}, "r²SCAN": {"forms": 1}}, "forms": [{"form": "A", "Re": {"neighbours_A": {"W": [2.74, 2.74, 2.74, 2.74, 2.74, 2.74, 2.74, 2.74, 3.16, 3.16, 3.16, 3.16, 3.16, 3.16]}, "next_atom_beyond_those_A": 4.48, "Voronoi_volume_A3": 15.8, "from_the_nearest_W_site_A": 0.0, "Bader_charge_e": -0.71}, "over_the_lowest_form_eV": {"r²SCAN": 0.0}}], "lowest_form_over_the_lowest_state_of_Re_here_eV": {"r²SCAN": 0.0, "PBEsol": 0.0, "RPBE": 0.0}}, {"defect": "Re in place of W, with one W vacancy", "searched": {"PET-MAD": {"starts": 25, "forms": 5, "paths": 13}, "r²SCAN": {"forms": 2, "paths": 2}}, "forms": [{"form": "A", "Re": {"neighbours_A": {"W": [2.7, 2.7, 2.7, 2.7, 2.76, 2.76, 2.76, 2.76, 3.16, 3.16, 3.16, 3.16, 3.2]}, "next_atom_beyond_those_A": 4.43, "Voronoi_volume_A3": 16.0, "from_the_nearest_W_site_A": 0.04, "Bader_charge_e": -0.8}, "emptiest_W_site_before_it_was_emptied": {"neighbours_A": {"W": [2.74, 2.74, 2.74, 2.74, 2.74, 2.74, 2.74, 2.74, 3.17, 3.17, 3.17, 3.17, 3.17, 3.17]}, "next_atom_beyond_those_A": 4.48, "Voronoi_volume_A3": 15.9}, "nearest_atom_to_that_site_now_A": 2.71, "Re_to_that_A": 3.13, "over_the_lowest_form_eV": {"r²SCAN": 0.0}}, {"form": "B", "Re": {"neighbours_A": {"W": [2.71, 2.71, 2.71, 2.71, 2.73, 2.73, 2.74, 3.15, 3.15, 3.15, 3.17, 3.17, 3.17]}, "next_atom_beyond_those_A": 4.46, "Voronoi_volume_A3": 17.2, "from_the_nearest_W_site_A": 0.0, "Bader_charge_e": -0.63}, "emptiest_W_site_before_it_was_emptied": {"neighbours_A": {"W": [2.74, 2.74, 2.74, 2.74, 2.74, 2.74, 2.74, 2.74, 3.17, 3.17, 3.17, 3.17, 3.17, 3.17]}, "next_atom_beyond_those_A": 4.48, "Voronoi_volume_A3": 15.9}, "nearest_atom_to_that_site_now_A": 2.71, "Re_to_that_A": 2.75, "over_the_lowest_form_eV": {"r²SCAN": 0.0}}], "lowest_form_over_the_lowest_state_of_Re_here_eV": {"r²SCAN": 3.34, "PBEsol": 3.18, "RPBE": 2.97}, "main_hops": [{"hop": 1, "between_forms": ["B", "B"], "atoms_that_move_A": [["Re", 2.75]], "Re_at_the_top": {"neighbours_A": {"W": [2.65, 2.65, 2.66, 2.67, 2.67, 2.67]}, "next_atom_beyond_those_A": 3.27, "Voronoi_volume_A3": 19.3, "Bader_charge_e": -0.46}, "top_over_its_two_ends_eV": {"r²SCAN": [1.97, 1.97]}, "top_over_the_lowest_form_eV": {"r²SCAN": 1.97}}], "lowest_route_in_any_direction": {"hops_in_a_repeat": 5, "repeat_A": 2.74, "highest_hop": 1, "migration_barrier_eV": {"r²SCAN": 1.97, "PBEsol": 1.76, "RPBE": 1.7}}}, {"defect": "Re as an interstitial, or on a site beside an interstitial W atom", "not_calculated": "The learned potential put this defect's forms, and any routes that it found, over 1 eV above another's."}], "at_the_boundary": [{"defect": "Re on a site", "searched": {"PET-MAD": {"starts": 21, "forms": 5}, "r²SCAN": {"forms": 3}}, "forms": [{"form": "A", "Re": {"height_A": 1.27, "neighbours_A": {"W": [2.55, 2.65, 2.65, 2.67, 2.68, 2.74]}, "next_atom_beyond_those_A": 3.08, "Voronoi_volume_A3": 16.6, "from_the_nearest_W_site_A": 0.06, "Bader_charge_e": -0.64}, "over_the_lowest_form_eV": {"r²SCAN": 0.0}}], "lowest_form_over_the_lowest_state_of_Re_here_eV": {"r²SCAN": 0.0, "PBEsol": 0.0, "RPBE": 0.0}}, {"defect": "Re in place of W, with one W vacancy", "not_calculated": "The learned potential put this defect's forms, and any routes that it found, over 1 eV above another's."}, {"defect": "Re as an interstitial, or on a site beside an interstitial W atom", "searched": {"PET-MAD": {"starts": 147, "forms": 50, "paths": 1546}, "r²SCAN": {"forms": 11, "paths": 16, "further_tops_looked_at": 30}}, "forms": [{"form": "A", "Re": {"height_A": 0.0, "neighbours_A": {"W": [2.39, 2.39, 2.56, 2.56, 2.57, 2.58, 2.71, 2.71, 2.91]}, "next_atom_beyond_those_A": 3.72, "Voronoi_volume_A3": 13.6, "from_the_nearest_W_site_A": 1.94, "Bader_charge_e": -1.04}, "over_the_lowest_form_eV": {"r²SCAN": 0.0}}, {"form": "B", "Re": {"height_A": 0.4, "neighbours_A": {"W": [2.44, 2.5, 2.57, 2.59, 2.61, 2.69, 2.88, 2.91, 2.96]}, "next_atom_beyond_those_A": 3.2, "Voronoi_volume_A3": 15.0, "from_the_nearest_W_site_A": 1.48, "Bader_charge_e": -0.83}, "host_atoms_well_off_their_sites": 1, "over_the_lowest_form_eV": {"r²SCAN": 0.21}}, {"form": "C", "Re": {"height_A": 1.31, "neighbours_A": {"W": [2.67, 2.67, 2.67, 2.67, 2.68, 2.69, 3.05, 3.11, 3.17, 3.19, 3.32, 3.32, 3.34]}, "next_atom_beyond_those_A": 4.08, "Voronoi_volume_A3": 17.1, "from_the_nearest_W_site_A": 0.1, "Bader_charge_e": -0.6}, "W_atom_farthest_off_a_site": {"height_A": 0.01, "neighbours_A": {"W": [2.46, 2.46, 2.5, 2.51, 2.72, 2.75, 2.99, 3.07]}, "next_atom_beyond_those_A": 3.24, "Voronoi_volume_A3": 15.8, "from_the_nearest_W_site_A": 1.74}, "Re_to_that_A": 4.11, "host_atoms_well_off_their_sites": 2, "over_the_lowest_form_eV": {"r²SCAN": 0.51}}, {"form": "D", "Re": {"height_A": 1.39, "neighbours_A": {"W": [2.6, 2.61, 2.64, 2.65, 2.68, 2.78, 2.8, 3.01, 3.05, 3.05, 3.09, 3.2]}, "next_atom_beyond_those_A": 3.42, "Voronoi_volume_A3": 15.7, "from_the_nearest_W_site_A": 0.27, "Bader_charge_e": -0.74}, "W_atom_farthest_off_a_site": {"height_A": 0.41, "neighbours_A": {"W": [2.46, 2.53, 2.59, 2.59, 2.71, 2.89, 2.9, 2.97], "Re": [2.6]}, "next_atom_beyond_those_A": 3.17, "Voronoi_volume_A3": 15.2, "from_the_nearest_W_site_A": 1.48}, "Re_to_that_A": 2.6, "host_atoms_well_off_their_sites": 2, "over_the_lowest_form_eV": {"r²SCAN": 0.73}}], "lowest_form_over_the_lowest_state_of_Re_here_eV": {"r²SCAN": 2.71, "PBEsol": 2.5, "RPBE": 2.42}, "main_hops": [{"hop": 1, "between_forms": ["B", "C"], "atoms_that_move_A": [["W", 2.52], ["W", 1.75], ["Re", 1.51], ["W", 0.87]], "Re_at_the_top": {"height_A": 0.68, "neighbours_A": {"W": [2.52, 2.56, 2.6, 2.73, 2.76, 2.91, 2.96, 3.06, 3.07, 3.12, 3.2]}, "next_atom_beyond_those_A": 3.57, "Voronoi_volume_A3": 16.7, "Bader_charge_e": -0.64}, "top_over_its_two_ends_eV": {"r²SCAN": [0.71, 0.41]}, "top_over_the_lowest_form_eV": {"r²SCAN": 0.92}}, {"hop": 2, "between_forms": ["D", "C"], "atoms_that_move_A": [["W", 2.5], ["W", 1.35], ["W", 0.84]], "W_at_the_top": {"height_A": 0.82, "neighbours_A": {"W": [2.45, 2.46, 2.56, 2.6, 2.6, 2.67, 2.82, 3.07]}, "next_atom_beyond_those_A": 3.34, "Voronoi_volume_A3": 15.7, "Bader_charge_e": -0.22}, "top_over_its_two_ends_eV": {"r²SCAN": [0.35, 0.57]}, "top_over_the_lowest_form_eV": {"r²SCAN": 1.08}}], "lowest_route_along_[001]": {"hops_in_a_repeat": 9, "repeat_A": {"[001]": 1.58, "[1-30]": 5.01}, "highest_hop": 2, "migration_barrier_eV": {"r²SCAN": 1.08, "PBEsol": 1.0, "RPBE": 0.98}}, "lowest_route_along_[1-30]": {"hops_in_a_repeat": 9, "repeat_A": {"[001]": 1.58, "[1-30]": 5.01}, "highest_hop": 2, "migration_barrier_eV": {"r²SCAN": 1.08, "PBEsol": 1.0, "RPBE": 0.98}}}], "result": {"in the perfect crystal": {"carried_in_r²SCAN_by": "Re in place of W, with one W vacancy", "activation_energy_eV": {"r²SCAN": 5.31, "PBEsol": 4.94, "RPBE": 4.67}}, "along [001]": {"carried_in_r²SCAN_by": "Re as an interstitial, or on a site beside an interstitial W atom", "activation_energy_eV": {"r²SCAN": 3.79, "PBEsol": 3.5, "RPBE": 3.41}}, "along [1-30]": {"carried_in_r²SCAN_by": "Re as an interstitial, or on a site beside an interstitial W atom", "activation_energy_eV": {"r²SCAN": 3.79, "PBEsol": 3.5, "RPBE": 3.41}}, "segregation_energy_eV_negative_if_bound": {"r²SCAN": -0.4, "PBEsol": -0.39, "RPBE": -0.39}, "easiest_top_over_the_lowest_state_in_the_perfect_crystal_eV": {"r²SCAN": 3.39, "PBEsol": 3.11, "RPBE": 3.02}, "easiest_direction_less_the_perfect_crystal_eV": {"r²SCAN": -1.52, "PBEsol": -1.44, "RPBE": -1.26}, "agreement": "The methods agree on the sign. In r²SCAN, PBEsol and RPBE the activation energy is lower along the boundary. They span 0.26 eV, or 17% of the largest.", "with_the_segregation_energy_counted": {"about": "That difference plus the segregation energy is the change in the activation energy of the flux of Re, while it's dilute and in equilibrium with the perfect crystal. A strongly bound one soon fills its sites, and then gains less.", "easiest_direction_less_the_perfect_crystal_eV": {"r²SCAN": -1.92, "PBEsol": -1.83, "RPBE": -1.65}, "agreement": "The methods agree on the sign. In r²SCAN, PBEsol and RPBE that flux has a lower activation energy along the boundary. They span 0.27 eV, or 14% of the largest."}, "log10_rates": {"about": "The common logarithm of (kT/h) exp(−E/kT), per second, with that activation energy as E. The prefactor is assumed, and entropies and correlation are left out, so it may be off by a few powers of ten.", "at_100_C": {"easiest direction": {"r²SCAN": -38.3, "PBEsol": -34.4, "RPBE": -33.2, "spread": 5.1}, "perfect crystal": {"r²SCAN": -58.8, "PBEsol": -53.8, "RPBE": -50.2, "spread": 8.6}}, "at_400_C": {"easiest direction": {"r²SCAN": -15.2, "PBEsol": -13.1, "RPBE": -12.4, "spread": 2.8}, "perfect crystal": {"r²SCAN": -26.6, "PBEsol": -23.8, "RPBE": -21.8, "spread": 4.8}}}}, "structures": {"of": "Re as an interstitial, or on a site beside an interstitial W atom, at the boundary, relaxed in r²SCAN", "cell_A": [[7.9225, 5.0106, 0.0], [-7.9225, 5.0106, 0.0], [0.0, 0.0, 26.6772]], "boundary_at_z_A": 13.34, "symbols": "W W W W W W W W W W W W W W W W W W W W W W W W W W W W W W W W W W W W W W W W W W W W W W W W W W W W W W W W W W W W W W W W W W W W W W W W W W W W W W W W W W W W W W W W W W W W W W W W W W W W W W W W W W W W W W W W W W W W W W W W W W W W W W W W W W Re", "lowest_form_A": [[-1.58, 9.49, 0.0], [-1.21, 6.52, 1.23], [-1.96, 6.52, 25.45], [1.58, 9.49, 0.0], [1.96, 6.52, 1.23], [1.21, 6.52, 25.45], [3.17, 4.48, 0.0], [3.54, 1.51, 1.23], [2.8, 1.51, 25.45], [4.75, 9.49, 0.0], [5.13, 6.52, 1.23], [4.38, 6.52, 25.45], [7.92, 9.49, 0.0], [8.3, 6.52, 1.23], [7.55, 6.52, 25.45], [-2.88, 8.52, 2.13], [-2.88, 5.5, 3.15], [-1.3, 7.52, 4.15], [-2.9, 9.52, 5.14], [-2.9, 6.51, 6.13], [-1.32, 8.51, 7.14], [-4.51, 5.52, 8.11], [-2.91, 7.5, 9.11], [-1.34, 9.51, 10.13], [-1.33, 6.49, 11.15], [-2.85, 8.46, 12.09], [-3.2, 5.58, 13.33], [-3.44, 8.5, 14.61], [-1.83, 6.49, 15.5], [-1.83, 9.51, 16.55], [-3.41, 7.5, 17.56], [-1.85, 5.5, 18.54], [-1.84, 8.51, 19.54], [-3.44, 6.51, 20.55], [-0.28, 9.52, 21.54], [-1.87, 7.52, 22.52], [-3.46, 5.5, 23.53], [-3.46, 8.52, 24.55], [0.28, 8.52, 2.13], [0.29, 5.5, 3.15], [1.87, 7.52, 4.16], [0.27, 9.52, 5.14], [0.27, 6.51, 6.13], [1.84, 8.51, 7.14], [-1.32, 5.51, 8.12], [0.26, 7.5, 9.13], [1.82, 9.51, 10.13], [1.82, 6.48, 11.17], [0.31, 8.49, 12.08], [-0.0, 5.53, 13.34], [-0.31, 8.49, 14.6], [1.33, 6.5, 15.52], [1.34, 9.51, 16.54], [-0.26, 7.5, 17.55], [1.32, 5.51, 18.55], [1.32, 8.52, 19.54], [-0.27, 6.51, 20.55], [2.89, 9.52, 21.54], [1.3, 7.52, 22.52], [-0.29, 5.5, 23.53], [-0.29, 8.52, 24.55], [1.87, 3.51, 2.13], [1.87, 0.49, 3.14], [3.45, 2.51, 4.15], [1.86, 4.51, 5.14], [1.85, 1.5, 6.13], [3.44, 3.51, 7.14], [0.25, 0.49, 8.13], [1.84, 2.5, 9.12], [3.44, 4.51, 10.12], [3.4, 1.49, 11.14], [2.0, 3.54, 12.04], [1.63, 0.45, 13.34], [1.59, 3.63, 14.8], [2.95, 1.46, 15.54], [2.99, 4.56, 16.64], [1.34, 2.5, 17.57], [2.91, 0.5, 18.55], [2.91, 3.5, 19.55], [1.32, 1.5, 20.55], [4.48, 4.51, 21.54], [2.88, 2.51, 22.53], [1.29, 0.49, 23.53], [1.3, 3.51, 24.55], [3.46, 8.52, 2.13], [3.46, 5.5, 3.15], [5.04, 7.52, 4.15], [3.44, 9.52, 5.13], [3.44, 6.51, 6.13], [5.01, 8.51, 7.12], [1.84, 5.5, 8.14], [3.41, 7.49, 9.11], [4.93, 9.56, 10.03], [4.97, 6.47, 11.14], [3.44, 8.5, 12.06], [3.2, 5.58, 13.35], [2.85, 8.46, 14.59], [4.51, 6.5, 15.54], [4.48, 9.52, 16.56], [2.91, 7.51, 17.56], [4.51, 5.52, 18.57], [4.49, 8.52, 19.54], [2.9, 6.51, 20.55], [6.06, 9.52, 21.54], [4.47, 7.52, 22.53], [2.88, 5.5, 23.53], [2.88, 8.52, 24.54], [6.62, 8.52, 2.13], [6.63, 5.5, 3.15], [8.2, 7.52, 4.16], [6.61, 9.52, 5.14], [6.61, 6.51, 6.13], [8.19, 8.52, 7.14], [5.01, 5.51, 8.13], [6.58, 7.51, 9.11], [8.17, 9.52, 10.14], [8.17, 6.45, 11.06], [6.32, 8.64, 11.88], [6.29, 5.46, 13.33], [5.92, 8.55, 14.63], [7.67, 6.45, 15.61], [7.67, 9.52, 16.54], [6.08, 7.51, 17.56], [7.67, 5.5, 18.55], [7.66, 8.52, 19.54], [6.07, 6.51, 20.55], [9.23, 9.52, 21.54], [7.64, 7.52, 22.52], [6.05, 5.5, 23.53], [6.05, 8.52, 24.54], [-0.0, 2.62, 13.34]], "top_of_the_easiest_route_A": [[-1.58, 9.49, 0.0], [-1.21, 6.52, 1.23], [-1.96, 6.52, 25.45], [1.58, 9.49, 0.0], [1.96, 6.52, 1.23], [1.21, 6.52, 25.45], [3.17, 4.48, 0.0], [3.54, 1.51, 1.23], [2.8, 1.51, 25.45], [4.75, 9.49, 0.0], [5.13, 6.52, 1.23], [4.38, 6.52, 25.45], [7.92, 9.49, 0.0], [8.3, 6.52, 1.23], [7.55, 6.52, 25.45], [-2.86, 8.53, 2.13], [-2.84, 5.5, 3.14], [-1.24, 7.53, 4.15], [-2.81, 9.53, 5.14], [-2.81, 6.53, 6.13], [-1.2, 8.54, 7.13], [-4.36, 5.53, 8.12], [-2.77, 7.54, 9.12], [-1.13, 9.56, 10.12], [-1.2, 6.52, 11.12], [-2.61, 8.53, 12.02], [-3.06, 5.49, 13.26], [-2.75, 10.01, 14.16], [-1.98, 6.49, 15.49], [-1.99, 9.46, 16.65], [-3.57, 7.48, 17.53], [-1.96, 5.48, 18.54], [-1.97, 8.48, 19.56], [-3.53, 6.49, 20.54], [-0.35, 9.5, 21.55], [-1.93, 7.5, 22.53], [-3.5, 5.49, 23.53], [-3.49, 8.52, 24.55], [0.31, 8.52, 2.13], [0.33, 5.5, 3.14], [1.93, 7.53, 4.16], [0.35, 9.53, 5.13], [0.36, 6.53, 6.12], [1.97, 8.53, 7.14], [-1.21, 5.53, 8.12], [0.39, 7.53, 9.11], [2.01, 9.53, 10.13], [1.94, 6.5, 11.11], [0.51, 8.5, 12.11], [-0.07, 5.58, 13.34], [-0.41, 8.51, 14.61], [1.17, 6.48, 15.55], [1.16, 9.46, 16.58], [-0.4, 7.45, 17.56], [1.2, 5.47, 18.53], [1.19, 8.49, 19.56], [-0.36, 6.48, 20.55], [2.82, 9.5, 21.55], [1.24, 7.5, 22.53], [-0.33, 5.49, 23.53], [-0.32, 8.52, 24.55], [1.9, 3.51, 2.13], [1.92, 0.5, 3.15], [3.52, 2.52, 4.15], [1.94, 4.52, 5.13], [1.95, 1.52, 6.12], [3.56, 3.53, 7.14], [0.4, 0.52, 8.1], [2.0, 2.54, 9.08], [3.58, 4.54, 10.15], [3.56, 1.54, 11.13], [3.71, 2.86, 13.93], [1.86, 0.59, 13.22], [1.0, 3.39, 14.49], [2.7, 1.35, 15.64], [2.78, 4.44, 16.45], [1.17, 2.48, 17.56], [2.79, 0.46, 18.57], [2.79, 3.48, 19.52], [1.22, 1.48, 20.56], [4.4, 4.49, 21.54], [2.82, 2.5, 22.52], [1.25, 0.48, 23.54], [1.27, 3.51, 24.54], [3.48, 8.53, 2.13], [3.5, 5.5, 3.14], [5.1, 7.53, 4.15], [3.52, 9.53, 5.13], [3.53, 6.53, 6.13], [5.12, 8.53, 7.13], [1.97, 5.52, 8.12], [3.56, 7.51, 9.13], [5.13, 9.54, 10.13], [5.16, 6.51, 11.18], [3.6, 8.46, 12.1], [2.79, 5.67, 13.48], [2.74, 8.55, 14.59], [4.25, 6.61, 15.76], [4.39, 9.51, 16.56], [2.74, 7.5, 17.61], [4.35, 5.48, 18.57], [4.38, 8.5, 19.56], [2.8, 6.49, 20.55], [5.99, 9.5, 21.54], [4.41, 7.51, 22.53], [2.84, 5.49, 23.53], [2.85, 8.52, 24.55], [6.65, 8.53, 2.13], [6.67, 5.51, 3.14], [8.27, 7.53, 4.15], [6.68, 9.53, 5.13], [6.7, 6.53, 6.12], [8.3, 8.54, 7.12], [5.14, 5.53, 8.14], [6.71, 7.54, 9.1], [8.3, 9.56, 10.08], [8.42, 6.6, 10.96], [6.76, 8.56, 12.04], [7.12, 5.89, 12.94], [5.88, 8.37, 14.53], [7.5, 6.41, 15.58], [7.51, 9.48, 16.5], [5.96, 7.5, 17.61], [7.54, 5.48, 18.58], [7.55, 8.5, 19.53], [5.97, 6.49, 20.56], [9.16, 9.5, 21.54], [7.58, 7.51, 22.52], [6.0, 5.49, 23.54], [6.02, 8.52, 24.54], [1.96, 3.58, 12.01]]}, "run_times": ["search for forms and paths on the learned potential PET-MAD, 21 runs (127 to 131 atoms): 2 to 1,463 s each on 8 vCPUs (AMD EPYC, Intel Xeon).", "search for forms and paths on the learned potential PET-MAD, 2 runs (129 to 131 atoms): 860 to 4,020 s each on 16 vCPUs (AMD EPYC, Intel Xeon).", "force constants on the learned potential PET-MAD, from which DFT's optimiser starts, 14 runs (130 to 131 atoms): 26 to 129 s each on 8 vCPUs (AMD EPYC, Intel Xeon).", "r²SCAN relaxations of forms, paths and saddles in the DFT code, 18 runs (130 to 131 atoms): 10 to 145 s each on one H100.", "r²SCAN single point, with a search for lower electronic states, in the DFT code, 13 runs (127 to 131 atoms): 30 to 49 s each on one H100.", "PBEsol stresses of the perfect crystal, for its lattice, in the DFT code (1 atoms): 4 s on 16 vCPUs (AMD EPYC).", "PBEsol single point, with a search for lower electronic states, in the DFT code, 7 runs (127 to 131 atoms): 13 to 26 s each on one H100.", "RPBE stresses of the perfect crystal, for its lattice, in the DFT code (1 atoms): 5 s on 16 vCPUs (AMD EPYC).", "RPBE single point, with a search for lower electronic states, in the DFT code, 7 runs (127 to 131 atoms): 14 to 28 s each on one H100.", "PBEsol single point, with a search for lower electronic states, in the DFT code, 2 runs (128 to 130 atoms): 88 to 247 s each on 16 vCPUs (AMD EPYC).", "RPBE single point, with a search for lower electronic states, in the DFT code, 2 runs (128 to 130 atoms): 81 to 283 s each on 16 vCPUs (AMD EPYC).", "r²SCAN relaxations of forms, paths and saddles in the DFT code, 5 runs (127 to 128 atoms): 351 to 1,197 s each on 8 vCPUs (AMD EPYC 9755)."]}